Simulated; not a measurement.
{"material": "amorphous SiO₂/largely crystalline HfO₂ with an oxide layer of 75% Sc and 25% C", "family": "dipole layers between amorphous silica and largely crystalline hafnia", "design": {"dopant": "Sc", "codopant": "C", "share": 25}, "added_cations_1e14_per_cm2": {"C": 1.81, "Sc": 5.44}, "method": "Learned potentials made this structure. NEP89 quenched the two films, and PET-MAD relaxed them, and then, with every mass set to 25 u, melted the middle of the stack at 5000 K, held it at 3200 K for 4.5 ps, cooled it to 1400 K in 9 ps and then to 100 K, and relaxed it. r²SCAN at 500 eV (PAW, Γ point, dipole correction) then relaxed it for up to 12 steps, towards 0.12 eV/Å. Atoms tagged 0 stayed where the potentials put them, and those tagged 2 moved as one body. The undoped stacks' and crystalline oxides' values were calculated beforehand in the DFT code, with the same PAW files. A threshold shift is the vacuum step of a blank, which is the same stack with a layer of HfO₂, less this stack's. In trials with C alone, no chain of bonds joined the silica to the hafnia in 12 of 16 cells. The shift of such a cell is that of two separate faces with the oxide between them, and not of a bonded gate stack. About half of the carbon was free CO₂.", "check_against_measurements": "This method missed its check: for six elements, differences between mean shifts were 0.32 V off, where 0.25 was allowed and predicting no change gives 0.44. That supports a large change's direction, and not its size. The other quantities are unchecked. No measured shift was compared for C. Measured with Sc alone, in other stacks: −0.05 V for a whole film of its oxide, with fixed charge taken out (Adachi et al., ECS Transactions 11(4), 157, 2007).", "limits": "There is no silicon channel, gate metal or fixed charge, and the layer was put at the interface by hand. The potentials have no explicit long-range electrostatics. PET-MAD's energies favour large dipoles more than r²SCAN's do, so it probably exaggerates differences between layers. The slab's free faces can set its gap. The melt's height is fixed by an assumed volume for each oxide, which the added thickness mostly repeats.", "note": "This is one small glass. Its step scatters from glass to glass by 0.6 to 1.2 V, depending on the layer, so only the mean of many is a prediction. A state's shares are as the DFT code divides it among the atoms, and another division would give other shares.", "zero_of_the_shifts": "The blank only adds HfO₂ to HfO₂, which should shift nothing, yet its vacuum step lies 0.26 ± 0.05 V from that of the stack with no layer, for an unknown cause. So the zero of these shifts is unsure by about that much, and those from the blank were mostly more negative than the measured ones. This layer's mean shift is negative from the blank and positive from the stack with no layer, so the calculation doesn't show which way it moves a threshold.", "threshold_shift_of_all_cells_V": {"mean": -0.112, "standard_error": 0.085, "cells": 128, "mean_from_the_stack_with_no_layer": 0.152}, "r2SCAN": {"vacuum_step_hafnia_less_silica_eV": -1.76, "slab_gap_eV": 4.378, "highest_filled_state_shares": {"O": 0.95, "Si": 0.02, "Hf": 0.01, "Sc": 0.02, "C": 0.0}, "lowest_empty_state_shares": {"O": 0.4, "Si": 0.0, "Hf": 0.59, "Sc": 0.0, "C": 0.0}, "threshold_shift_V": 0.53, "largest_force_left_eV_per_angstrom": 0.116, "dopants": {"C": {"effective_coordination_number": 2.97, "oxygen_bond_angstrom": 1.282, "share_of_its_oxygens_on_Si": 0.5, "share_of_its_oxygens_on_Hf": 0.17}, "Sc": {"effective_coordination_number": 4.67, "oxygen_bond_angstrom": 2.067, "share_of_its_oxygens_on_Si": 0.48, "share_of_its_oxygens_on_Hf": 0.43}}, "Si_O_Si_bridges": 41, "oxygens_on_one_Si": 14, "O_O_bonds": 0}, "structure_from_the_learned_potentials": {"cell_angstrom": [10.5, 10.5, 29.0], "elements": "O Si O O Si Si O O O O O Si O Si O Si O O Si O O O O Si Si O Si O Si O Si O O O Si Si O O Si O O O Si O Si O Si Si Si O O O Si Si O O O Si O O O O O O O Si O O O O O O O O O Hf Hf O O O O O O O O Hf O O O O O O O Hf O O O O O O Hf Hf O O O O Hf O Hf Hf O O O Hf Hf O O O O Hf O O O Hf O Hf O O O Hf Hf Hf O Hf O Hf O Hf Hf Hf Hf O O Hf O Sc O O C O O O O Sc Sc O O O Sc C O Sc O Sc O", "tags": "100000110010011000101101101111001010101110010001001100001110001000001010212211122222122112221212211112211111122111121221112122222222221111221111111111111111111111111", "positions_angstrom": [[8.426, 9.404, 9.529], [5.124, 1.172, 6.124], [5.323, 3.706, 8.462], [8.865, 1.651, 5.827], [7.66, 2.62, 6.346], [10.136, 1.412, 6.797], [8.788, 7.677, 13.898], [3.542, 0.272, 10.384], [8.237, 4.099, 6.093], [4.528, 6.225, 8.468], [3.467, 8.434, 13.755], [8.641, 9.618, 7.954], [7.549, 8.554, 5.102], [3.066, 0.938, 11.778], [3.219, 2.583, 11.651], [0.167, 6.698, 8.488], [8.772, 8.165, 7.252], [3.753, 8.69, 8.929], [2.737, 9.899, 9.282], [9.89, 0.076, 7.675], [9.858, 4.018, 10.218], [4.33, 0.671, 12.76], [0.75, 8.021, 7.692], [2.447, 7.604, 14.676], [0.395, 0.048, 11.023], [2.434, 0.303, 7.988], [7.285, 8.801, 10.488], [7.88, 7.376, 11.184], [2.43, 3.695, 10.726], [3.466, 4.559, 9.924], [5.025, 7.752, 8.512], [9.002, 6.321, 5.283], [6.076, 1.972, 10.239], [10.246, 2.674, 7.826], [6.187, 4.735, 13.174], [6.013, 2.256, 8.659], [1.53, 0.627, 12.092], [3.163, 4.462, 7.064], [0.01, 2.706, 9.465], [1.48, 4.719, 11.506], [6.848, 9.715, 11.723], [3.552, 1.296, 5.744], [1.809, 5.321, 6.762], [1.288, 9.614, 9.99], [9.44, 5.14, 6.312], [1.423, 5.681, 8.315], [2.34, 0.419, 6.378], [0.01, 5.294, 11.064], [8.935, 7.883, 5.643], [7.305, 10.165, 7.229], [10.176, 1.309, 10.229], [7.295, 4.813, 16.744], [4.047, 4.688, 8.456], [1.264, 8.144, 6.143], [5.156, 1.198, 7.762], [0.493, 4.634, 6.042], [6.126, 8.149, 9.596], [10.026, 6.572, 13.88], [6.281, 5.537, 14.558], [9.471, 5.82, 7.789], [0.996, 1.225, 5.972], [10.416, 8.448, 5.239], [9.91, 5.729, 12.482], [2.024, 6.709, 5.896], [6.22, 2.295, 5.634], [6.49, 9.203, 6.181], [7.465, 2.416, 7.95], [5.609, 8.139, 7.036], [10.448, 6.638, 10.095], [2.268, 9.375, 5.855], [1.62, 2.824, 9.635], [5.518, 10.246, 5.446], [4.431, 5.01, 23.848], [3.066, 4.988, 19.901], [6.916, 10.259, 22.08], [8.39, 3.259, 23.467], [9.812, 6.832, 19.773], [5.882, 6.663, 18.44], [0.484, 6.793, 18.169], [1.666, 3.256, 22.081], [4.433, 8.508, 23.844], [6.913, 3.26, 22.085], [9.638, 3.268, 21.88], [4.434, 1.509, 23.845], [8.104, 0.127, 18.311], [5.801, 5.01, 22.375], [4.391, 10.261, 21.888], [5.45, 3.3, 18.14], [8.524, 5.287, 19.498], [1.666, 6.756, 22.084], [1.991, 1.504, 23.895], [9.686, 1.511, 23.833], [7.85, 2.872, 19.135], [0.552, 5.006, 22.366], [0.39, 8.547, 20.257], [7.245, 8.51, 23.896], [1.99, 5.004, 23.896], [0.049, 1.487, 20.133], [0.404, 10.162, 18.195], [5.49, 1.509, 20.174], [1.605, 1.47, 18.619], [0.555, 8.505, 22.364], [4.387, 6.761, 21.889], [5.532, 4.894, 20.286], [1.027, 7.203, 13.973], [6.661, 1.634, 16.356], [6.566, 1.498, 18.388], [2.853, 10.423, 18.105], [7.514, 10.247, 15.982], [0.556, 1.505, 22.363], [7.246, 1.508, 23.895], [3.063, 8.48, 19.755], [5.97, 7.266, 12.384], [9.585, 10.072, 19.648], [4.096, 3.219, 19.773], [1.991, 8.507, 23.895], [0.33, 3.261, 18.203], [6.915, 6.759, 22.085], [1.668, 10.256, 22.078], [1.767, 5.002, 18.298], [5.528, 8.532, 20.261], [2.141, 8.324, 16.094], [9.684, 5.011, 23.841], [9.639, 3.436, 19.745], [9.686, 8.508, 23.836], [8.392, 6.757, 23.468], [4.386, 3.264, 21.89], [9.638, 6.76, 21.879], [7.244, 5.009, 23.898], [3.136, 3.255, 23.474], [8.392, 10.257, 23.465], [5.803, 1.508, 22.373], [9.642, 10.26, 21.879], [3.138, 10.255, 23.471], [9.542, 5.718, 15.159], [6.788, 4.825, 18.66], [2.903, 1.464, 20.149], [4.25, 6.752, 19.716], [3.138, 6.755, 23.474], [5.804, 8.509, 22.373], [4.144, 10.209, 19.732], [0.437, 5.034, 20.21], [3.028, 6.664, 18.077], [1.858, 8.483, 18.027], [2.782, 3.1, 18.215], [5.409, 2.44, 12.022], [8.443, 8.312, 19.581], [6.567, 3.184, 13.671], [7.008, 6.741, 11.922], [3.343, 6.154, 14.902], [4.978, 4.374, 12.213], [2.073, 4.905, 16.24], [4.095, 4.198, 15.637], [6.073, 3.606, 15.724], [6.75, 8.529, 18.548], [9.824, 9.761, 11.87], [7.302, 5.499, 12.137], [6.495, 9.67, 14.39], [5.136, 9.234, 13.077], [3.169, 5.068, 15.609], [5.548, 10.185, 18.223], [7.797, 6.507, 15.565], [7.511, 8.29, 16.658], [8.47, 9.542, 13.231], [8.994, 0.009, 14.87]]}, "structure_after_r2SCAN": {"cell_angstrom": [10.5, 10.5, 29.0], "elements": "O Si O O Si Si O O O O O Si O Si O Si O O Si O O O O Si Si O Si O Si O Si O O O Si Si O O Si O O O Si O Si O Si Si Si O O O Si Si O O O Si O O O O O O O Si O O O O O O O O O Hf Hf O O O O O O O O Hf O O O O O O O Hf O O O O O O Hf Hf O O O O Hf O Hf Hf O O O Hf Hf O O O O Hf O O O Hf O Hf O O O Hf Hf Hf O Hf O Hf O Hf Hf Hf Hf O O Hf O Sc O O C O O O O Sc Sc O O O Sc C O Sc O Sc O", "tags": "100000110010011000101101101111001010101110010001001100001110001000001010212211122222122112221212211112211111122111121221112122222222221111221111111111111111111111111", "positions_angstrom": [[8.429, 9.377, 9.528], [5.124, 1.172, 6.124], [5.323, 3.706, 8.462], [8.865, 1.651, 5.827], [7.66, 2.62, 6.346], [10.136, 1.412, 6.797], [8.857, 7.562, 13.905], [3.54, 0.27, 10.383], [8.237, 4.099, 6.093], [4.528, 6.225, 8.468], [3.54, 8.319, 13.74], [8.641, 9.618, 7.954], [7.549, 8.554, 5.102], [3.071, 0.917, 11.782], [3.236, 2.562, 11.661], [0.167, 6.698, 8.488], [8.772, 8.165, 7.252], [3.753, 8.69, 8.929], [2.739, 9.897, 9.278], [9.89, 0.076, 7.675], [9.863, 3.993, 10.211], [4.333, 0.623, 12.765], [0.75, 8.021, 7.692], [2.54, 7.447, 14.645], [0.399, 0.028, 11.014], [2.434, 0.303, 7.988], [7.298, 8.761, 10.488], [7.899, 7.34, 11.187], [2.438, 3.659, 10.723], [3.464, 4.527, 9.916], [5.025, 7.752, 8.512], [9.002, 6.321, 5.283], [6.085, 1.95, 10.233], [10.246, 2.674, 7.826], [6.244, 4.674, 13.189], [6.013, 2.256, 8.659], [1.531, 0.619, 12.08], [3.163, 4.462, 7.064], [0.007, 2.677, 9.465], [1.492, 4.695, 11.49], [6.872, 9.668, 11.736], [3.552, 1.296, 5.744], [1.809, 5.321, 6.762], [1.293, 9.6, 9.982], [9.44, 5.14, 6.312], [1.423, 5.681, 8.315], [2.34, 0.419, 6.378], [0.023, 5.265, 11.046], [8.935, 7.883, 5.643], [7.305, 10.165, 7.229], [10.154, 1.28, 10.228], [7.43, 4.661, 16.746], [4.047, 4.688, 8.456], [1.264, 8.144, 6.143], [5.156, 1.198, 7.762], [0.493, 4.634, 6.042], [6.121, 8.125, 9.613], [10.107, 6.472, 13.876], [6.386, 5.444, 14.584], [9.471, 5.82, 7.789], [0.996, 1.225, 5.972], [10.416, 8.448, 5.239], [9.931, 5.66, 12.476], [2.024, 6.709, 5.896], [6.22, 2.295, 5.634], [6.49, 9.203, 6.181], [7.465, 2.416, 7.95], [5.609, 8.139, 7.036], [10.45, 6.622, 10.096], [2.268, 9.375, 5.855], [1.618, 2.77, 9.657], [5.518, 10.246, 5.446], [4.602, 4.803, 23.874], [3.25, 4.793, 19.923], [7.086, 10.052, 22.106], [8.561, 3.052, 23.493], [10.008, 6.636, 19.805], [6.081, 6.479, 18.485], [0.685, 6.604, 18.208], [1.836, 3.049, 22.108], [4.604, 8.301, 23.871], [7.083, 3.053, 22.111], [9.808, 3.061, 21.906], [4.604, 1.302, 23.871], [8.276, -0.053, 18.359], [5.971, 4.803, 22.401], [4.561, 10.054, 21.914], [5.623, 3.123, 18.158], [8.729, 5.097, 19.482], [1.836, 6.549, 22.11], [2.162, 1.297, 23.921], [9.856, 1.304, 23.86], [8.03, 2.703, 19.152], [0.722, 4.8, 22.393], [0.574, 8.349, 20.29], [7.416, 8.303, 23.922], [2.161, 4.797, 23.923], [0.245, 1.288, 20.143], [0.579, 9.937, 18.21], [5.677, 1.316, 20.197], [1.797, 1.273, 18.624], [0.726, 8.298, 22.39], [4.557, 6.554, 21.915], [5.725, 4.69, 20.308], [1.109, 7.102, 13.942], [6.836, 1.502, 16.383], [6.754, 1.329, 18.412], [3.036, 10.221, 18.116], [7.601, 10.092, 15.992], [0.726, 1.298, 22.39], [7.416, 1.301, 23.921], [3.255, 8.282, 19.758], [6.018, 7.212, 12.427], [9.778, 9.872, 19.664], [4.283, 3.03, 19.795], [2.162, 8.3, 23.921], [0.507, 3.078, 18.225], [7.085, 6.552, 22.111], [1.838, 10.05, 22.105], [1.954, 4.809, 18.324], [5.709, 8.35, 20.285], [2.28, 8.108, 16.098], [9.854, 4.804, 23.867], [9.825, 3.248, 19.762], [9.856, 8.301, 23.862], [8.562, 6.55, 23.494], [4.556, 3.058, 21.916], [9.809, 6.553, 21.906], [7.414, 4.802, 23.924], [3.307, 3.048, 23.5], [8.562, 10.051, 23.491], [5.973, 1.302, 22.399], [9.812, 10.053, 21.906], [3.308, 10.048, 23.497], [9.665, 5.615, 15.164], [6.979, 4.638, 18.674], [3.083, 1.264, 20.152], [4.444, 6.554, 19.734], [3.308, 6.548, 23.5], [5.974, 8.303, 22.399], [4.328, 10.015, 19.745], [0.628, 4.833, 20.236], [3.24, 6.461, 18.094], [2.045, 8.278, 18.036], [2.969, 2.91, 18.233], [5.421, 2.403, 12.017], [8.646, 8.115, 19.575], [6.623, 3.111, 13.65], [7.044, 6.693, 11.937], [3.407, 5.972, 14.808], [5.016, 4.341, 12.241], [2.205, 4.782, 16.255], [4.209, 4.061, 15.61], [6.204, 3.464, 15.736], [6.937, 8.36, 18.578], [9.848, 9.708, 11.857], [7.339, 5.451, 12.141], [6.563, 9.554, 14.403], [5.188, 9.174, 13.079], [3.276, 4.924, 15.579], [5.722, 10.015, 18.228], [7.912, 6.383, 15.586], [7.636, 8.143, 16.67], [8.519, 9.423, 13.229], [9.086, -0.183, 14.89]]}, "run_times": ["melt and quench of 2 cells with the learned potential PET-MAD, 64 runs (165 atoms): 2,082 to 5,912 s each on 4 vCPUs (AMD EPYC, Intel Xeon).", "r²SCAN relaxation, 128 runs (165 atoms): 123 to 1,053 s each on 16 vCPUs (AMD EPYC, Intel Xeon).", "HSE06 single point, 4 runs (165 atoms): 531 to 640 s each on 16 vCPUs (AMD EPYC, Intel Xeon)."]}